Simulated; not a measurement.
{"formula": "Tl2Cr2US6", "space_group": "C2/m", "property": "altermagnetism and spin splitting", "method": {"name": "r²SCAN", "program": "dft", "known_error": "Its classing of a given order agreed with a second analysis for all 137 antiferromagnets in our tests, so it is as sure as the calculated order and structure."}, "notes": ["The values leave out spin–orbit coupling.", "The remaining notes are on the crystal's structure and ground state.", "A partly filled 5f shell has several states in r²SCAN, and a calculation can end in one that is up to 0.1 eV per atom above the lowest, with another gap and another ranking of the magnetic orders.", "The moments on uranium are the spins alone, without the orbital moment, which opposes the spin and is usually as large or larger. The real moments on uranium, and their order, may be quite different, or they may vanish.", "r²SCAN puts the filled 5f levels of uranium too high and the empty ones too low, so the real gap may be much wider than r²SCAN's.", "The ground state's band edges weren't searched for again with spin–orbit coupling, so its gap with that may be too wide. The ground state's two gaps alone don't show whether spin–orbit coupling has inverted the bands.", "r²SCAN can choose the wrong magnetic order, or give one to a crystal that really has none."], "structure": {"cell": {"a": 6.297, "b": 11.089, "c": 7.839, "beta": 104.63}, "sites": [["Tl", "4g", 0, 0.1598, 0], ["Cr", "4h", 0, 0.3334, 0.5], ["U", "2c", 0, 0, 0.5], ["S", "4i", 0.3062, 0, 0.3175], ["S", "8j", 0.2357, 0.1815, 0.6821]], "relaxed_in": "r²SCAN", "starting_structure": "a calculated one from the Alexandria database"}, "values": {"is_altermagnet": false, "largest_spin_moment_within_a_sphere_μB": 2.83}, "ground_state": {"method": "r²SCAN", "program": "dft", "energy_above_hull_meV_per_atom": 28, "magnetic_order": "antiferromagnetic"}, "notes_on_the_results": {"notes": ["In the calculated order, spins are parallel out to 7.39 Å, and opposed in half of the Cr–Cr pairs at 7.84 Å and in half of the U–U pairs at 7.84 Å. The real crystal's pattern can be another.", "It isn't an altermagnet, since a translation takes one spin's atoms to the other's, which makes the two spins' bands the same at every k-point. None of the orders that were searched is one."]}}